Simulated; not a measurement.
{"formula": "CdIrAsO6", "space_group": "P-31c", "property": "magnetic ground state among collinear orders", "method": {"name": "r²SCAN", "program": "The DFT code, and the DFT code for spin–orbit coupling, in r²SCAN's locally collinear form", "known_error": "On oxides and halides that come out as metals without a U in our tests, it told rightly whether a magnet has a net moment or is an antiferromagnet in 25 of 44, and gave moments to 32 of 38 that have no magnetic order. Its competing phases and elements may have used any of our builds. Put on one zero, their energies agreed within 0.13 meV per atom in nine of ten, but about one magnetic run in fifty ended in another state."}, "notes": ["The moments are spins alone, and a site's is that within a sphere whose radius is about 0.4 of its atom's shortest bond. That holds only a third to three quarters of a 4d or 5d ion's spin.", "The values with spin–orbit coupling rest on a further run, with no atom moved and the spins started along c. All the others leave it out.", "Without a U, r²SCAN can turn an insulating oxide or halide with moments into a metal.", "The magnetic orders were compared without spin–orbit coupling, which is strong on Ir, and can change which is lowest.", "r²SCAN can give a metal moments that are too large, or that the real one lacks, and can choose the wrong order."], "caution": "Some of these results are doubtful; see the notes after them.", "values": {"magnetic_order": "antiferromagnetic", "kind_of_order_is_decided_in_this_method": true, "net_moment_μB_per_formula_unit": 0.0, "site_moments_μB": {"Ir": [0.77, -0.77], "O": [0.12, -0.12]}, "with_spin_orbit": {"sizes_of_spin_moments_μB": {"Ir": 0.71}}, "without_it_on_the_same_k_points": {"sizes_of_spin_moments_μB": {"Ir": 0.78}}, "list_of_orders": [{"order": "the ground state's order (spins opposed in none of the Ir–Ir pairs at 5.05 Å and all at 5.60 Å)", "energy_meV_per_magnetic_atom": -4.2}, {"order": "spins opposed in none of the Ir–Ir pairs at 5.05 Å and half at 5.60 Å", "energy_meV_per_magnetic_atom": -2.0}, {"order": "parallel spins", "energy_meV_per_magnetic_atom": 0}, {"order": "spins opposed in 2/3 of the Ir–Ir pairs at 5.05 Å and 2/3 at 5.60 Å", "energy_meV_per_magnetic_atom": 40}]}, "structure": {"cell": {"a": 5.047, "c": 9.566}, "sites": [["Cd", "2b", 0, 0, 0], ["Ir", "2c", "1/3", "2/3", 0.25], ["As", "2d", "2/3", "1/3", 0.25], ["O", "12i", 0.0162, 0.3764, 0.6429]], "relaxed_in": "r²SCAN", "starting_structure": "a calculated one from the Alexandria database"}, "ground_state": {"method": "r²SCAN", "program": "The DFT code, and the DFT code for spin–orbit coupling, in r²SCAN's locally collinear form", "energy_above_hull_meV_per_atom": 49}, "notes_on_the_results": {"notes": ["By their coarse meshes of k-points, the list's energies can be several meV off.", "Spins are parallel out to 5.05 Å, and opposed in all of the Ir–Ir pairs at 5.60 Å and in all at 7.54 Å. The spins form alternating (001) layers, 4.8 Å apart.", "This is the lowest state found from nine collinear starts. The list's distances and energies, per Ir, are from rougher runs with fewer k-points, on the structure relaxed from parallel spins. With the full k-points, and relaxed only where that promised a gain, this state lies 4.9 meV per Ir below parallel spins. Relaxing this order promised next to no gain, so its structure is the one to which the parallel start relaxed. The list leaves out further states, from +43 up.", "The Ir ions lie on a symmetry axis and, by a rough count from the net moment, may have their d level partly filled. Uniform strains that split it led to no clearly lower state, but no run started from a Jahn–Teller distortion that alternates from ion to ion. So r²SCAN could have missed a gap that needs such a distortion, or an order of the orbitals or charges.", "By the formula's charges, its Ir has four 5d electrons, and in an octahedron spin–orbit coupling usually leaves such an ion with no moment (J = 0). So the real crystal may well have no moments on Ir, and no order of them. In our tests K₂OsBr₆ and Ba₂YIrO₆ kept their moments even with the coupling, though both are really non-magnetic (Warzanowski et al., doi:10.1103/PhysRevB.108.125120, 2023; and Hammerath et al., arXiv:1707.06027, 2017).", "With spin–orbit coupling, Ir's spin density can point many ways within each atom, and r²SCAN has no unique form for that. The run with it takes the locally collinear form, which follows the spin's direction at each point. The gap and Ir's spin can depend strongly on that choice, and on the code. The projected form, which is the DFT code's default and takes only the spin along one axis, tends to give narrower gaps, and the multicollinear form wider ones. None is known to be the most accurate.", "The integral of the spin density's size, whatever its direction, is 1.86 μB per formula unit with the coupling and 2.00 without it."]}}